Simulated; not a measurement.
{"property": "core-level binding energies and their shifts (XPS)", "surface": "Ir(111), with a quarter layer of O in fcc hollows (2×2)", "species": "O2 (oxygen), adsorbed whole. 1 of its O is bonded to 1 Ir of the surface; 1 of its O is bonded to 2 Ir of the surface.", "structure_from": "r²SCAN+rVV10 in our DFT code relaxed it, after a search with a learned potential. It's the lowest structure found in which the adsorbate stays whole, and its reactions, which may lead lower, weren't searched for. In that functional it lies at -1.24 eV from the clean slab and the free adsorbate.", "series": ["Core levels after adsorption of light diatomic gases on Ir(111), with a quarter layer of O in fcc hollows (2×2), changing the molecule", "Core levels after adsorption of oxidants on Ir(111), with a quarter layer of O in fcc hollows (2×2), changing the oxidant", "Core levels after adsorption of O2 on metals with adsorbed O, changing the metal, with its usual cover of O"], "slab": "The slab was cut from the bulk crystal, with 4 atomic layers. The lowest 2 are held at the bulk's places. Here its cell has 64 Ir and 6 O in all, on 1.02 nm², which makes 0.98 of the added species per nm².", "definition": "A binding energy is the energy that takes one electron out of that atom's core shell, with the other electrons relaxed and the nuclei held, as in the main line of an X-ray photoelectron spectrum (XPS). It counts from the Fermi level. For a shift from a gas, the clean face's work function is added. A shift is this line less the other, so that a positive one is a higher binding energy. Its initial-state part is the change in the depth of the shell's Kohn–Sham level without a hole, and its final-state part is the rest, which is negative where the hole is better screened. Satellites, multiplets and vibrations are left out.", "method": "Plane-wave PAW DFT in VASP 6.6.1, in r²SCAN, RPBE and PBEsol, all on that one structure, with a cutoff of 450 eV, real-space projectors, Gaussian smearing of 0.15 eV, a shifted 3×3 mesh, and the Coulomb kernel cut off across the vacuum. The PAW files are Ir and O. Each energy is the difference of two self-consistent total energies, with and without the hole (ΔSCF). The hole is spherical and has no spin, and the rest of the core is frozen. The runs have no spin. The electron goes to the Fermi level. Our own classical correction, for a charge and its mirror image with the calculated dipole, takes out the repulsion of the hole's periodic images. Charges are Bader's, from critic2, and count the hole's own. They're only a rough guide to a shift, since a hole makes its atom's basin swell, and the border between two atoms of one element moves easily. So a species' gain of Bader electrons overstates what the hole draws from the slab, most of all where its atom is bonded to the surface. A bond here is a distance within about 0.4 Å of the sum of two covalent radii.", "scale": "The calculation gives only differences, so each functional is made to match one measured line of each element, which no shift depends on: O 1s at 539.9 eV in H2O gas (as given by Ozaki et al., 2016); Ir 4f7/2 at 60.8 eV from the Fermi level in iridium (as given by the X-Ray Data Booklet).", "known_errors": "Our lab check was on faces of metals, clean and with atoms or small molecules. r²SCAN missed 19 measured shifts of the substrate's own top atoms by 0.07 eV on average, or 20% of their mean size (RPBE by 0.06 eV and PBEsol by 0.06 eV), and by 0.1 at most, and had the right sign in 15 of the 15 of 0.2 eV or more. It missed 34 binding energies by 0.20 eV on average, or 0.05% (RPBE by 0.26 eV and PBEsol by 0.27 eV), and by 0.7 at most. In a change of those from one species or surface to another it missed by 0.29 eV, or 23% of the changes' mean size. That met our own marks. On the molecules by which we chose the PAW files, r²SCAN's shifts differed on average from those of all-electron PySCF, whose whole core relaxes, by 0.03 eV for O (2%; 8 molecules; 0.05 eV in the final-state part alone). No all-electron calculation has tested the frozen core of Ir. In tests on Al, Cu or Ru, a line moved by 0.02 eV on average and 0.07 at most with the holes twice as far apart, at the same coverage (6 holes, in PBEsol); by 0.01 eV on average and 0.02 at most with a finer k-mesh (6 holes, in PBEsol); by 0.04 eV on average and 0.14 at most with a cutoff of 600 eV and exact projectors (6 holes, in r²SCAN). At the top of a tall species the holes' distance moved one by 0.11 eV. No thicker slab of a metal was tested. No shift of a surface species from a free molecule was checked against measurements, and such a one also has the error of the face's vacuum level. The lines are for this coverage, and include the field of the species in the other cells. In three PBEsol tests outside metals, a quarter of the coverage moved a line by 0.14 to 0.37 eV, or 14 to 27% of the species' change to the vacuum level. A line also depends on its structure: bonds 0.02 Å shorter moved one molecule's Hf 4f by 0.22 eV.", "substrate": {"about": "Its own lines are of a hole in a supercell of 64 atoms of the bulk crystal, at the slab's calculated lattice. The scales' crystals have lattices of their own, so even a pure metal's line can differ a little from the one that sets its scale.", "binding_energy_eV": {"Ir 4f7/2": {"r²SCAN": 60.81, "RPBE": 60.81, "PBEsol": 60.81}}, "clean_face's_work_function_eV": {"r²SCAN": 5.71, "RPBE": 5.47, "PBEsol": 5.73}, "work_function_with_the_species_in_r²SCAN_eV": 5.96}, "lines": [{"line": "O 1s", "atom": "O1", "which_is": "O in O2, bonded to O, and to 2 Ir of the surface", "atoms_like_it_with_itself": 1, "bond_lengths_ang": {"O": [1.42], "surface Ir": [2.14, 2.14]}, "height_over_the_clean_face's_outermost_heavy_atom_ang": 0.5, "binding_energy_eV": {"r²SCAN": 531.25, "RPBE": 531.37, "PBEsol": 531.58}, "shifts": [{"from": "free H2O's O bonded to 2 H", "eV": {"r²SCAN": -2.94, "RPBE": -3.06, "PBEsol": -2.58}, "initial-state_part_in_r²SCAN_eV": 3.64, "final-state_part_in_r²SCAN_eV": -6.58}], "in_r²SCAN": {"bader_charge_without_and_with_the_hole_e": [-0.38, -0.33], "species'_gain_of_bader_electrons_with_the_hole": 0.86, "correction_for_the_hole's_images_already_included_eV": 0.0}}, {"line": "O 1s", "atom": "O2", "which_is": "O in O2, bonded to O, and to Ir of the surface", "atoms_like_it_with_itself": 1, "bond_lengths_ang": {"O": [1.42], "surface Ir": [1.99]}, "height_over_the_clean_face's_outermost_heavy_atom_ang": 0.7, "binding_energy_eV": {"r²SCAN": 530.62, "RPBE": 530.72, "PBEsol": 530.9}, "shifts": [{"from": "free H2O's O bonded to 2 H", "eV": {"r²SCAN": -3.57, "RPBE": -3.71, "PBEsol": -3.27}, "initial-state_part_in_r²SCAN_eV": 2.61, "final-state_part_in_r²SCAN_eV": -6.18}], "in_r²SCAN": {"bader_charge_without_and_with_the_hole_e": [-0.35, -0.28], "species'_gain_of_bader_electrons_with_the_hole": 0.83, "correction_for_the_hole's_images_already_included_eV": 0.0}}, {"line": "Ir 4f7/2", "atom": "Ir3", "which_is": "surface Ir bonded to O and 9 Ir, and to O of the species", "atoms_like_it_with_itself": 2, "bond_lengths_ang": {"O": [2.04], "Ir": "2.59 to 2.91", "species O": [2.14]}, "height_over_the_clean_face's_outermost_heavy_atom_ang": -1.1, "binding_energy_eV": {"r²SCAN": 61.01, "RPBE": 60.98, "PBEsol": 60.99}, "shifts": [{"from": "the substrate's own line", "eV": {"r²SCAN": 0.2, "RPBE": 0.18, "PBEsol": 0.18}, "initial-state_part_in_r²SCAN_eV": 0.11, "final-state_part_in_r²SCAN_eV": 0.09}], "in_r²SCAN": {"bader_charge_without_and_with_the_hole_e": [0.41, 0.23], "correction_for_the_hole's_images_already_included_eV": 0.0}}, {"line": "Ir 4f7/2", "atom": "Ir4", "which_is": "surface Ir bonded to 9 Ir, and to O of the species", "atoms_like_it_with_itself": 1, "bond_lengths_ang": {"Ir": "2.71 to 2.76", "species O": [1.99]}, "height_over_the_clean_face's_outermost_heavy_atom_ang": -1.2, "binding_energy_eV": {"r²SCAN": 60.59, "RPBE": 60.6, "PBEsol": 60.61}, "shifts": [{"from": "the substrate's own line", "eV": {"r²SCAN": -0.22, "RPBE": -0.21, "PBEsol": -0.19}, "initial-state_part_in_r²SCAN_eV": -0.32, "final-state_part_in_r²SCAN_eV": 0.1}], "in_r²SCAN": {"bader_charge_without_and_with_the_hole_e": [0.22, 0.05], "correction_for_the_hole's_images_already_included_eV": 0.0}}], "agreement_of_the_functionals": {"shifts_whose_sign_they_agree_on": 4, "shifts_whose_sign_they_disagree_on": 0, "their_mean_span": "0.24 eV, or 14% of the shifts' mean size"}, "clean_face's_top_atoms'_binding_energies_in_r²SCAN_eV": ["O bonded to 3 Ir, 0.0 Å deep: 530.22", "Ir bonded to O and 9 Ir, 1.2 Å deep: 60.71", "Ir bonded to 9 Ir, 1.3 Å deep: 60.08", "Ir bonded to 12 Ir, 3.4 Å deep: 60.88"], "structure": {"about": "In Å, with z along the outward normal. The atoms with lines are numbered, and the rest of the species and the slab's nearest atoms follow.", "cell_ang": [[10.844, 0.0, 0.0], [-5.422, 9.391, 0.0], [0.0, 0.0, 19.0]], "atoms": ["O1 0.00 0.00 0.00", "O2 1.22 0.71 0.15", "Ir3 0.31 -1.31 -1.66", "Ir4 1.77 1.01 -1.73", "O 1.81 -2.14 -0.55", "Ir -0.99 0.92 -1.65", "Ir -2.31 -1.33 -1.74", "Ir -0.94 -3.69 -1.78", "Ir -0.93 -0.54 -3.94", "Ir 1.79 -0.53 -3.96", "Ir 0.44 1.81 -3.96", "Ir 3.13 1.80 -3.94", "Ir 4.48 0.95 -1.72", "Ir 3.06 3.41 -1.71", "Ir 3.22 -1.30 -1.72", "Ir 0.43 -2.86 -3.92", "Ir 0.48 3.44 -1.72", "O -0.94 2.64 -0.55", "Ir 1.78 -3.77 -1.71", "O 4.48 2.59 -0.52"]}, "run_times": ["the ground state of a slab in VASP, in PBEsol and then RPBE and then r²SCAN (70 atoms): 2,014 s on 16 vCPUs (AMD EPYC).", "a core hole of a slab in VASP, in PBEsol and then RPBE and then r²SCAN, 4 runs (70 atoms): 1,486 to 2,651 s each on 16 vCPUs (AMD EPYC)."]}